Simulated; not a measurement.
{"formula": "Ba3Pb2(BO3)3Br", "space_group": "C222_1", "property": "relaxed structure and formation energy", "method": {"name": "r²SCAN", "program": "dft", "known_error": "On oxides and halides in our tests, it missed measured formation enthalpies by 0.07 eV per atom and volumes by 1% on average. Its competing phases and elements may have used any of our builds. Put on one zero, their energies agreed within 0.13 meV per atom in nine of ten, but about one magnetic run in fifty ended in another state."}, "notes": ["A learned potential took the relaxation's first steps, and DFT finished it. No distortion of lower symmetry was looked for, except any that an order of spins or orbitals brings, so the crystal may be unstable against one.", "The values with spin–orbit coupling rest on a further run, with no atom moved. All the others leave it out. In our tests on four compounds of Pb, formation energies lay 0.12 eV per atom below measured enthalpies on average without the coupling, and 0.03 below with it.", "The hull is built from a list of measured and predicted phases of these elements, in the same method. Most of those were relaxed by a learned potential and then loosely by DFT, which in a few left the potential's cell as it was.", "Without spin–orbit coupling, which lowers free atoms of Tl, Pb, Bi and Po, the cohesive energy is too high.", "A label such as Ba1 counts that element's sites, in the structure's order.", "Our list of phases has no other structure of this formula, so none was compared.", "The gap in r²SCAN is typically 20 to 30% too narrow, by our tests.", "With spin–orbit coupling a gap in r²SCAN is usually too narrow, so it needn't be nearer the real one than the gap without."], "structure": {"cell": {"a": 10.576, "b": 14.161, "c": 8.139}, "sites": [["Ba", "4a", 0.2399, 0, 0], ["Ba", "4b", 0, 0.3481, 0.25], ["Ba", "4b", 0, 0.6485, 0.25], ["Pb", "8c", 0.1521, 0.1185, 0.4157], ["B", "4a", 0.619, 0, 0], ["B", "8c", 0.2121, 0.2179, 0.0422], ["O", "4a", 0.489, 0, 0], ["O", "8c", 0.139, 0.1622, 0.1439], ["O", "8c", 0.1636, 0.3033, 0.9892], ["O", "8c", 0.169, 0.3103, 0.4937], ["O", "8c", 0.1823, 0.4937, 0.8503], ["Br", "4b", 0, 0.9126, 0.25]], "relaxed_in": "r²SCAN", "before_relaxation": {"source": "a calculated one from the Materials Project", "space_group": "C222_1", "cell": {"a": 10.605, "b": 14.206, "c": 8.151}, "sites": [["Ba", "4a", 0.2392, 0, 0], ["Ba", "4b", 0, 0.348, 0.25], ["Ba", "4b", 0, 0.6485, 0.25], ["Pb", "8c", 0.1514, 0.1185, 0.4161], ["B", "4a", 0.6202, 0, 0], ["B", "8c", 0.2121, 0.2182, 0.043], ["O", "4a", 0.4903, 0, 0], ["O", "8c", 0.1384, 0.163, 0.1447], ["O", "8c", 0.1644, 0.3035, 0.9895], ["O", "8c", 0.1693, 0.3104, 0.495], ["O", "8c", 0.1836, 0.4936, 0.8503], ["Br", "4b", 0, 0.9148, 0.25]]}}, "values": {"formation_energy_eV_per_atom": -2.571, "energy_above_hull_meV_per_atom": 0, "cohesive_energy_eV_per_atom": 5.75, "band_gap_eV": 3.7, "gap_is_direct": false, "least_direct_gap_eV": 3.74, "density_g_per_cm3": 5.9, "volume_Å3_per_atom": 16.93, "magnetic_order": "none", "formation_energy_with_spin_orbit_eV_per_atom": -2.539, "band_gap_with_spin_orbit_eV": 3.15, "least_direct_gap_with_spin_orbit_eV": 3.19, "dimensions_of_bonding": 3, "is_polar": false, "nearest_neighbours_Å": {"B–O": 1.38, "Pb–O": 2.3, "Ba–O": 2.63, "Pb–Br": 3.19}, "neighbours": {"Ba1": "7 O at 2.63 to 2.97 Å and 2 Br at 3.48 Å", "Ba2": "10 O at 2.72 to 3.14 Å", "Ba3": "8 O at 2.69 to 2.93 Å and 1 Br at 3.74 Å", "Pb": "4 O (3 at 2.30 to 2.42 and 1 at 2.80 Å) and 2 Br at 3.19 and 3.59 Å [2 more O at 3.13 to 3.18 Å]", "B1 and B2": "3 O at 1.38 to 1.39 Å", "O1": "1 B at 1.38 Å and 5 Ba (1 at 2.63, 2 at 2.93 and 2 at 2.96 Å)", "O2": "1 B at 1.38 Å, 1 Pb at 2.30 Å (B–O–Pb 134°) and 2 Ba at 2.79 and 3.14 Å", "O3": "1 B at 1.38 Å, 1 Pb at 2.32 Å (B–O–Pb 101°) and 2 Ba at 2.69 and 2.81 Å", "O4": "1 B at 1.38 Å, 3 Ba (1 at 2.72, 1 at 2.81 and 1 at 2.85 Å) and 1 Pb at 2.80 Å", "O5": "1 B at 1.39 Å, 1 Pb at 2.42 Å (B–O–Pb 101°) and 3 Ba (1 at 2.91, 1 at 2.97 and 1 at 3.07 Å)", "Br": "4 Pb (2 at 3.19 and 2 at 3.59 Å) and 3 Ba (2 at 3.48 and 1 at 3.74 Å)"}, "shortest_distances_of_other_pairs_Å": {"Pb–B": 2.91, "Ba–B": 3.12, "Pb–Pb": 3.63, "Ba–Pb": 3.87}, "lowest_mixture_of_other_formulas": [{"formula": "Ba2(BO3)Br", "space_group": "P-3m1", "share_of_atoms": 0.389, "formation_energy_eV_per_atom": -2.965, "structure_is_from": "OQMD"}, {"formula": "BaB2O4", "space_group": "P2_1/c", "share_of_atoms": 0.389, "formation_energy_eV_per_atom": -2.903, "structure_is_from": "our own calculations"}, {"formula": "PbO", "space_group": "P4/nmm", "share_of_atoms": 0.222, "formation_energy_eV_per_atom": -1.248, "structure_is_from": "the Materials Project"}], "energy_above_that_mixture_meV_per_atom": -12}, "notes_on_the_results": {"notes": ["Through its 7 O and 2 Br, Ba1 shares faces with 4 Ba and 2 Pb, edges with 2 Pb and 2 B, and corners with 6 Ba, 4 Pb and 3 B. Through its 10 O, Ba2 shares faces with 5 Ba, edges with 2 Pb and 4 B, and corners with 4 Ba, 4 Pb and 2 B. Through its 8 O and 1 Br, Ba3 shares faces with 5 Ba, edges with 4 Pb and 2 B, and corners with 4 Ba, 2 Pb and 4 B. Through its 4 O and 2 Br, Pb shares a face with 1 Ba, edges with 4 Ba, 1 Pb and 1 B, and corners with 5 Ba, 4 Pb (Pb–Br–Pb 72 to 164°) and 2 B. Through its 3 O, B1 shares edges with 4 Ba, and corners with 3 Ba and 2 Pb. Through its 3 O, B2 shares edges with 2 Ba and 1 Pb, and corners with 3 Ba and 1 Pb.", "The formation energy is relative to bcc Ba, fcc Pb, α-rhombohedral B, O₂ molecules and solid Br₂.", "The BaB₂O₄ in the mixture lies 8 meV per atom below a measured form, which is in space group R3c (COD 2015570).", "The relaxed crystal is itself among the listed phases, one from the Materials Project, and the Materials Project or the COD lists a sample in its space group.", "No moments survive from a start with parallel spins.", "The band gap is indirect, from Γ to a point near k = (0.57, 0, 0). The least direct gap lies at Γ. Here k is in the reciprocal axes of the conventional cell."]}, "run_times": {"relaxation_and_ground_state": ["The learned potential PET-MAD, first guess at the structure, which DFT may not use (36 atoms): 20 s on 4 vCPUs (AMD EPYC).", "r²SCAN single point, 2 runs (36 atoms): 22 s (3×3×3 k-mesh, spin-polarised) and 28 s (72 k-points) on 16 vCPUs (AMD EPYC).", "r²SCAN single point (36 atoms, 16 k-points): 31 s on 4 vCPUs (AMD EPYC).", "r²SCAN relaxation (36 atoms, 3×3×3 k-mesh, 6 steps): 28 s on 16 vCPUs (AMD EPYC).", "r²SCAN single point with band energies, 2 runs (36 atoms, 3×3×3 k-mesh): 26 s (bands at 15 k-points) and 52 s (bands at 59 k-points) on 16 vCPUs (AMD EPYC).", "r²SCAN+SOC single point with band energies, 2 runs (36 atoms, 16 k-points): 59 s (bands at 12 k-points) and 66 s (with a search for the band edges over many further k-points) on 16 vCPUs (AMD EPYC).", "Together these used 78 vCPU-minutes."]}}